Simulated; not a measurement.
{"formula": "SrCo2Al5", "space_group": "Immm", "property": "a calculation that gave no result", "of": {"calculation": "a calculation of field gradients", "settings": {"element": "Al", "spin_orbit": false}}, "method": {"name": "a calculation of field gradients, for the crystal as relaxed in r²SCAN", "program": "dft"}, "notes": ["The remaining notes are on the crystal's structure and ground state.", "r²SCAN puts the magnetic metals Cr, Fe and Co too low in energy beside many of their compounds, so one that has been made can seem unstable, most of all where that element is among its competing phases."], "caution": "The crystal's structure or ground state is in some doubt; see the notes after the results.", "structure": {"cell": {"a": 4.004, "b": 7.041, "c": 9.925}, "sites": [["Sr", "2a", 0, 0, 0], ["Co", "4j", 0.5, 0, 0.2729], ["Al", "2d", 0.5, 0, 0.5], ["Al", "8l", 0, 0.188, 0.3306]], "relaxed_in": "r²SCAN", "starting_structure": "a calculated one from the Alexandria database"}, "ground_state": {"method": "r²SCAN", "program": "dft", "energy_above_hull_meV_per_atom": 99, "magnetic_order": "antiferromagnetic", "kind_of_order_is_decided_in_this_method": false}, "notes_on_the_results": {"notes": ["The electrons settled in another state when they were calculated again.", "The remaining notes are on the crystal's structure and ground state.", "The magnetic order is undecided, since the lowest states are too close to rank with confidence. Only some starts reach its moments, and DFT often gives such a metal moments that the real one lacks, so this one's may not be real."]}, "run_times": {"this_calculation": ["r²SCAN single point with electric field gradients, 3 runs (16 atoms, spin-polarised): from 1.8 min (672 k-points) to 14 min (336 k-points) on 16 vCPUs, summing to 23 min."]}}